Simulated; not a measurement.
{"formula": "TlSbP2Se6", "space_group": "P2_1", "property": "electronic permittivity and Born charges", "method": {"name": "HSE06 perturbation theory, with the ions held, on the structure from r²SCAN+rVV10", "program": "dft", "known_error": "In our tests of HSE06 on 19 crystals without moments, the electronic permittivity was typically 2% from the measured one, and at worst 35% too low."}, "notes": ["The indices and the reflectance, at normal incidence, hold well below the gap and above the vibrations, and the polarisability is by Clausius and Mossotti's relation. A single permittivity is a mean over directions, and the single index and the reflectance follow from the mean electronic permittivity. The principal indices are listed lowest first, and the birefringence is their spread.", "Tensors have x along a and y in the plane of a and b, and a Born tensor is that of the atom at its site's listed position, with a row for each direction of the field. An element's sites are numbered in the structure's order.", "The structure's stability wasn't tested in HSE06.", "The values leave out spin–orbit coupling.", "The remaining notes are on the crystal's structure and ground state.", "The gap in r²SCAN+rVV10 is typically 20 to 30% too narrow, by our tests."], "caution": "Some of these results are doubtful; see the notes after them.", "values": {"electronic_permittivity": 8.13, "refractive_index": 2.85, "principal_refractive_indices": [2.765, 2.805, 2.979], "birefringence": 0.214, "reflectance_below_the_gap": 0.231, "electronic_polarisability_Å3_per_formula_unit": 45.4, "electronic_permittivity_tensor": [[8.0, 0, 0.35], [0, 7.64, 0], [0.35, 0, 8.73]], "born_charges_e": [{"site": "Tl", "mean": 2.31, "tensor": [[2.2, -0.1, 0.36], [0.1, 2.07, 0.01], [0.05, 0.36, 2.66]]}, {"site": "Sb", "mean": 4.22, "tensor": [[4.09, -0.18, 0.63], [-0.04, 3.58, 0.78], [0.51, 0.3, 5.01]]}, {"site": "P1", "mean": 1.67, "tensor": [[2.7, -0.57, 1.03], [-0.41, 2.04, 1.21], [0.76, -0.55, 0.28]]}, {"site": "P2", "mean": 1.72, "tensor": [[0.51, -0.25, -0.15], [-0.44, 1.52, 0.55], [0.16, 0.9, 3.14]]}, {"site": "Se1", "mean": -1.94, "tensor": [[-2.33, 0.11, 0.37], [0.47, -1.39, -0.36], [0.41, -0.38, -2.1]]}, {"site": "Se2", "mean": -1.88, "tensor": [[-1.4, 0.21, -1.22], [0.56, -1.84, 0.05], [-0.87, 0.04, -2.39]]}, {"site": "Se3", "mean": -1.19, "tensor": [[-0.95, -0.8, -0.55], [-0.61, -1.86, -0.07], [-0.19, 0.33, -0.75]]}, {"site": "Se4", "mean": -1.66, "tensor": [[-1.48, -0.1, 0.15], [-0.07, -1.14, -0.49], [0.26, -0.63, -2.37]]}, {"site": "Se5", "mean": -1.87, "tensor": [[-2.14, 0.21, -1.06], [0.78, -1.89, 0.09], [-1.26, -0.07, -1.57]]}, {"site": "Se6", "mean": -1.4, "tensor": [[-1.2, -0.47, 0.44], [-0.16, -1.09, 0.3], [0.18, 0.49, -1.92]]}]}, "structure": {"cell": {"a": 6.867, "b": 7.917, "c": 9.946, "beta": 90.57}, "sites": [["Tl", "2a", 0.1873, 0, 0.0028], ["Sb", "2a", 0.3176, 0.7172, 0.4847], ["P", "2a", 0.1943, 0.2945, 0.3213], ["P", "2a", 0.3017, 0.5068, 0.1902], ["Se", "2a", 0.0768, 0.7011, 0.7634], ["Se", "2a", 0.086, 0.7041, 0.2254], ["Se", "2a", 0.1533, 0.4147, 0.5238], ["Se", "2a", 0.3394, 0.4115, 0.9924], ["Se", "2a", 0.4214, 0.0967, 0.3208], ["Se", "2a", 0.4315, 0.0873, 0.6967]], "relaxed_in": "r²SCAN+rVV10", "starting_structure": "a calculated one from the Materials Project"}, "ground_state": {"method": "r²SCAN+rVV10", "program": "dft", "energy_above_hull_meV_per_atom": 0, "magnetic_order": "none"}, "notes_on_the_results": {"notes": ["Those differ slightly, which adds to the error of any difference between the runs, and can by itself fail a check.", "The field's first k-mesh was too coarse, so HSE06's response is from a finer one."]}, "run_times": {"this_property": ["HSE06 single point (20 atoms, 12 k-points): 23 s on 16 vCPUs (AMD EPYC).", "HSE06 DFPT permittivity and Born charges with their ground state (20 atoms, 12 k-points): 46 min on 32 vCPUs (Intel Xeon).", "r²SCAN DFPT permittivity and Born charges with their ground state (20 atoms, 12 k-points): 2.5 min on 16 vCPUs (Intel Xeon).", "r²SCAN DFPT permittivity and Born charges with their ground state (20 atoms, 36 k-points, further k-points of its own for the field's response): 72 s on 16 vCPUs (AMD EPYC).", "HSE06 DFPT permittivity and Born charges with their ground state (20 atoms, 36 k-points, further k-points of its own for the field's response): 4.9 min on 32 vCPUs (AMD EPYC).", "Together these used 28 vCPU-hours."]}}